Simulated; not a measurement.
{"formula": "Hf3Ta3FeGa2", "space_group": "P-62m", "property": "plasma frequency and Fermi velocity", "method": {"name": "r²SCAN", "program": "The DFT code and BoltzTraP2 26.3.1", "known_error": "In our tests on 28 metals, its plasma frequencies missed the measured ones by 13% in the median and were mostly too high, most of all in the magnets Fe and FeSn, at 1.7 and 2.6 times the measured."}, "notes": ["BoltzTraP2 interpolated the bands from 756 irreducible k-points. The sums over the Fermi surface are at 300 K, without spin–orbit coupling. The plasma frequency is Drude's, unscreened. All electrons are taken to have one mean free path λ, which isn't calculated. Correlations that make electrons heavier are left out.", "These are the figures of the magnetic order that is given, and can change much with that order.", "The remaining notes are on the crystal's structure and ground state.", "r²SCAN puts the magnetic metals Cr, Fe and Co too low in energy beside many of their compounds, so one that has been made can seem unstable, most of all where that element is among its competing phases."], "caution": "The crystal's structure or ground state is in some doubt; see the notes after the results.", "values": {"plasma_frequency_eV": 4.09, "rms_fermi_velocity_1e5_m_per_s": 4.28, "resistivity_times_mean_free_path_1e-16_ohm_m2": 13.2, "lowest_plasma_frequency_eV": 1.99, "highest_plasma_frequency_eV": 6.5, "resistivity_times_mean_free_path_along_best_axis_1e-16_ohm_m2": 5.42, "resistivity_times_mean_free_path_along_worst_axis_1e-16_ohm_m2": 46.1}, "structure": {"cell": {"a": 7.521, "c": 3.256}, "sites": [["Hf", "3f", 0.4022, 0, 0], ["Ta", "3g", 0.7525, 0, 0.5], ["Fe", "1a", 0, 0, 0], ["Ga", "2d", "1/3", "2/3", 0.5]], "relaxed_in": "r²SCAN", "starting_structure": "a calculated one from the Open Quantum Materials Database"}, "ground_state": {"method": "r²SCAN", "program": "dft", "energy_above_hull_meV_per_atom": 55, "magnetic_order": "antiferromagnetic"}, "notes_on_the_results": {"notes": ["The plasma frequency is 1.99 eV in the ab plane and 6.50 along c, with a root mean square of 4.09. On their own k-mesh, these sums have 0.62 states per eV and atom at the Fermi level.", "The resistivity times λ is 46.1 × 10⁻¹⁶ Ω m² in the ab plane and 5.42 along c, with a harmonic mean of 13.2.", "The remaining notes are on the crystal's structure and ground state.", "DFT often gives a metal weak moments that the real one lacks, so this one's may not be real."]}, "run_times": {"this_property": ["r²SCAN single point with band energies, 8 runs (18 atoms, 288 k-points, spin-polarised): from 72 s (bands at 52 k-points) to 4.2 min (bands at 320 k-points) on 16 vCPUs (AMD EPYC), summing to 24 min.", "BoltzTraP2, band interpolation and Boltzmann transport, 4 runs (18 atoms, 34 bands): from 7 s (52 irreducible k-points) to 10 s (756 irreducible k-points) on 4 vCPUs (Intel Xeon), summing to 32 s.", "Together these used 6.3 vCPU-hours."]}}